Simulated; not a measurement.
{"film": "amorphous Sn–Zn oxide (Sn:Zn = 1:1)", "defect": "one added H", "series": "Added H atoms in amorphous Sn–Zn oxide (Sn:Zn = 1:1), from site to site", "method": "Plane-wave PAW DFT in our DFT code, at the one k-point (¼, ¼, ¼) and at the film's own fixed lattice. r²SCAN found the structures, with the middle of a smooth cutoff at 330 eV in the searches and then at 540 eV. HSE06, DD-PBE0 and HISS are single points at those structures, at 510 eV. DD-PBE0 has 1/ε∞ = 0.263 of exact exchange, by the film's calculated ε∞, and HISS is a double range-separated hybrid. An even number of electrons was relaxed without spin, and then tested for a lower magnetic state in r²SCAN, but in the hybrids only at saddles with a narrow gap. \"HSE06, relaxed\" is no single point, but has each structure converged again in HSE06. At each charge DFT relaxed starting structures about the site, and for a full shell that stayed there a learned potential proposed more. The lowest form at the site was taken, which needn't be the lowest in the cell. Where hops were searched, it then settled, step by step, into any lower minimum that it reaches with its electrons kept, either over less than 0.2 eV or, if that minimum is no hop away, by a way no higher than its lowest hop. Values are for the settled form unless they say otherwise. H was searched throughout one sphere, of radius 3.5 Å about an O, so its forms lie at different places. At +1 it's a hydroxyl. At −1 it was searched as H⁻ on metal, and separately as a hydroxyl beside two electrons that metals trap within 4.2 Å of the H, and a level takes the lower of those in each method unless it says otherwise. That second search mostly began by drawing two metals together as the O between them made way, or by making room for a lone pair on any Sn, Sb or Ge. It had no learned potential, hops or settling, so how fast its form arises is unknown, and charge 0 wasn't started from it. A hop moves an O or H by over 1.5 Å to another site, or changes what an H is bonded to. It keeps any trapped electrons at every minimum and saddle on its way, and in r²SCAN has a barrier back of at least 0.15 eV. Its barrier is r²SCAN's highest saddle over the start, with no zero-point energy or correction for images. Where it has several, those within 0.1 eV of that one were tested too, and some lower ones, as where its prefactor is large. Its rate adds the waiting time over any of them that lengthens the wait by a quarter or more in some method. An untested one may still be the slowest. A rate is along that one way, and counts no time in any minimum but the start. A hop's end may fall further. A single hop may be undone, so these aren't the activation energies of diffusion. Climbing-image nudged elastic bands (NEBs) ran towards the likeliest neighbouring minima. A saddle was sought at each hump, and any that converged was relaxed down both sides, until saddles, or NEBs with no hump, joined the two ends, or a few rounds had run. The lowest hops found are given, with each sort of end in turn. Rates are from harmonic transition-state theory with quantum modes and no thermal expansion, times Skodje and Truhlar's tunnelling factor for a parabolic barrier. A prefactor is one saddle's rate divided by exp(−barrier/kT), so it includes the zero-point energy, which the barrier leaves out. Every method's rate has r²SCAN's prefactor, in which any other mode within 15 cm⁻¹ of zero counts as 15. The modes are the whole cell's, at the lower cutoff. Structures and charges are r²SCAN's. A metal counts as bonded to O and to H within 2.6 and 2.35 Å for Sn and 2.5 and 2.25 Å for Zn. A bond to O is broken or made if it passes that by 0.15 Å on both sides. Coordinates are in Å from the O, the vacant site, the H or the middle of two H.", "film's_making": "The film is modelled by 6 cubic and periodic cells of 155 atoms, with no surface and no hydrogen of their own. They're fully oxidised (Sn at +4, Zn at +2), so no cation dopes them, and they have no carriers. A learned potential cooled each from a melt, at 30 K/ps from 1,900 to 700 K, at no pressure. Its cations began mixed at random, and cells so small can't show whether they would separate. r²SCAN relaxed the cells to zero pressure, though a cube keeps a shear stress, mostly of 1 to 2 GPa, and aged them: it put a vacancy (neutral, and +2) or a proton at each O, or a hydride beside each metal atom, relaxed, undid that and relaxed again, and kept forms that were over 0.04 eV lower with no O–O or metal–metal bond. A wider search can still find lower ones. A sputtered or ALD film isn't made so, and its structure may differ.", "known_errors": "A random sample of defects was repeated, across some tens of amorphous oxides of In or Sn with various other cations. At the same structures, 55 r²SCAN barriers differed in VASP by 0.04 eV (root mean square; 5% of their mean). Against the RPA at the same structures, 227 barriers differed by 14% of their mean in r²SCAN, 8% in HSE06, 7% in DD-PBE0 and 18% in HISS (root mean squares). On average r²SCAN's were 7% lower, and HISS's 7% higher. The following tests are of the same methods in amorphous In–Ga–Zn oxides, and not in this film. At 34 sites r²SCAN's search was repeated with twice the effort and another seed. Of their 50 lowest barriers, 37 stayed within 0.05 eV. The rest moved by a median of 24%, and three several-fold, mostly as the defect began in another form. At the full cutoff and with opposite finite differences, 12 hops' r²SCAN prefactors moved by 0.08 of a decade (root mean square; 20%), but the harmonic approximation itself wasn't tested. Converged again in cells eight times as large, in r²SCAN at the lower cutoff, 61 barriers moved by 0.10 eV (root mean square; 12% of their mean), and most where the defect rearranges the film widely. Nine more had saddles whose filled level lay over r²SCAN's conduction edge or within 0.3 eV of it, and at least four of those ionised. Even with their electrons kept at the defect, the nine fell by 25% on average (17% in HSE06 at those structures), and two by over 75%. ", "lab_check": "Nothing that this method gives for defects in this film has been checked against measurements. Against six measured amorphous oxides with Sn or Mg, HSE06's gaps were on average 31% too narrow, and HISS's and DD-PBE0's 12 and 15% off (root mean squares). What follows is of the same method in oxides of In, Ga and Zn alone. We found no measurement of single hops in a film, or of H⁻'s, so only H⁺'s long-range diffusion was tested. For H⁺ in crystalline In₂O₃, HSE06's diffusivity at 450 °C was 6 times the measured one, within our bar of 30 times, but its activation energy was 44% (0.21 eV) too high, which misses our bar of 25%. In amorphous InGaZnO₄, HSE06's diffusivity (a geometric mean of eight cells) was off from four measured ones by a factor of 12 (from the logarithms' root mean square), within the bar of 30, being about 12 times too low at 100 °C and 19 times too high at 400. Its activation energy was 54% (0.44 eV) over the slope through those four, which misses the bar of 25%, and the other methods' were 46 to 68% over. The search was widened after the first comparison, in which HSE06 had a factor of 14 and 61%. The four are from one study, by way of a later paper's figure, of films rich in H whose ratio we took to be 1:1:1, and don't lie on one line: deuterium's slope up to 200 °C is 0.89 eV, and H's from 300 °C is 1.29. In crystalline ZnO, where we set no bar as measured slopes disagree, HSE06's diffusivity at 300 °C was about 85 times two measured ones, which traps may lower. Models of films' anneals and transistors' drift that were built on like calculations have missed their tests against measurements.", "cell": {"atoms": "Sn31 Zn31 O93", "side_Å": 12.45, "film's_density_g/cm³": 6.2}, "site": "cell 3, site 106, an O that was chosen at random, apart from its cell's others", "charges": [{"charge": "+1", "start": {"hydrogen_is": "a hydroxyl", "hydrogen": [{"nearest_O_Å": 0.992, "next_O_Å": 1.7, "between_those_O_Å": 2.65, "nearest_O's_metals": "Zn at 2.05 Å (5 O), Zn at 2.12 Å (4 O), Sn at 2.21 Å (6 O)", "Bader_charge_e": 0.61}]}, "search": "13 relaxations at neighbouring places, 25 NEBs and 27 saddles", "hops": [{"hop": "the proton moves to another O", "saddles_on_the_way": 2, "H_moves_Å": [3.41], "film's_change": {"furthest_move": "Zn by 0.58 Å", "move_over_0.5_Å": "1 Zn"}, "saddle": {"its_unstable_mode_moves_most": "H", "hydrogen": [{"nearest_O_Å": 1.213, "next_O_Å": 1.26, "between_those_O_Å": 2.34, "nearest_O's_metals": "Zn at 1.95 Å (5 O), Zn at 2.01 Å (4 O), Sn at 2.08 Å (6 O)", "Bader_charge_e": 0.6}], "atoms_within_3.5_Å_of_the_moving_H_xyz": "H 0.00 0.00 0.00; O -0.59 0.24 1.04; O -0.08 0.15 -1.25; Sn -1.50 1.47 -0.37; Zn -1.60 -1.42 0.85; Zn 1.52 1.25 -1.67; O 2.59 0.64 -0.12; O 0.21 2.68 -0.10; O 0.18 -2.58 1.09; Zn 2.50 -1.24 -0.51; Zn 0.03 0.80 2.86; Zn 0.28 -1.01 -2.79; O 1.10 -2.34 -1.56; O -3.13 0.03 -0.33; O -1.89 -2.75 -0.55", "imaginary_wavenumber_cm⁻¹": 1187}, "end": {"hydrogen_is": "a hydroxyl", "hydrogen": [{"nearest_O_Å": 0.976, "next_O_Å": 2.13, "between_those_O_Å": 2.6, "nearest_O's_metals": "Zn at 2.03 Å (5 O), Zn at 2.04 Å (4 O), Sn at 2.14 Å (6 O)", "Bader_charge_e": 0.6}]}, "end_over_the_start_eV": {"r²SCAN": 0.17, "HSE06": 0.22, "DD-PBE0": 0.22, "HISS": 0.28, "HSE06, relaxed": 0.22}, "barrier_eV": {"r²SCAN": 0.58, "HSE06": 0.64, "DD-PBE0": 0.66, "HISS": 0.8, "HSE06, relaxed": 0.64}, "barrier's_range_across_methods": {"eV": 0.22, "percent_of_their_mean": 33}, "zero-point_change_eV": -0.13, "rates": {"100 °C": {"prefactor_THz": 1100.0, "log10_of_the_rate_per_second": {"r²SCAN": 7.2, "HSE06": 6.4, "DD-PBE0": 6.1, "HISS": 4.3, "HSE06, relaxed": 6.4}, "range_in_decades": 2.9, "H's_rate_over_D's": 5.5}, "250 °C": {"prefactor_THz": 250.0, "log10_of_the_rate_per_second": {"r²SCAN": 8.8, "HSE06": 8.2, "DD-PBE0": 8.0, "HISS": 6.7, "HSE06, relaxed": 8.2}, "range_in_decades": 2.1, "H's_rate_over_D's": 3.0}, "400 °C": {"prefactor_THz": 130.0, "log10_of_the_rate_per_second": {"r²SCAN": 9.8, "HSE06": 9.3, "DD-PBE0": 9.2, "HISS": 8.1, "HSE06, relaxed": 9.3}, "range_in_decades": 1.6, "H's_rate_over_D's": 2.3}}}, {"hop": "the proton moves to another O", "saddles_on_the_way": 4, "at_the_highest": "H turns on its O", "H_moves_Å": [3.28], "film's_change": {"furthest_move": "Zn by 1.31 Å", "move_over_0.5_Å": "1 Zn and 2 O", "bonds_broken": "2 Sn–O and 3 Zn–O", "bonds_made": "4 Zn–O"}, "saddle": {"its_unstable_mode_moves_most": "H", "hydrogen": [{"nearest_O_Å": 0.968, "next_O_Å": 1.9, "between_those_O_Å": 2.63, "nearest_O's_metals": "Sn at 2.03 Å (6 O), Zn at 2.05 Å (4 O)", "Bader_charge_e": 0.6}], "atoms_within_3.5_Å_of_the_moving_H_xyz": "H 0.00 0.00 0.00; O -0.70 -0.62 -0.27; O 1.80 0.16 -0.58; Zn -1.88 0.88 -1.02; Zn 2.04 0.53 1.28; O -1.43 1.99 0.37; Sn -1.22 -2.00 1.13; Sn 1.69 -1.84 -0.72; O -0.75 -0.56 2.50; Zn 0.26 2.86 0.03; O 0.75 -2.71 0.79; O 0.81 2.36 -1.86; O 0.40 -2.18 -2.25; O 1.43 2.34 1.59; O -2.07 -0.37 -2.47", "imaginary_wavenumber_cm⁻¹": 206}, "end": {"hydrogen_is": "a hydroxyl", "hydrogen": [{"nearest_O_Å": 0.996, "next_O_Å": 1.62, "between_those_O_Å": 2.6, "nearest_O's_metals": "Sn at 2.04 Å (6 O), Zn at 2.04 Å (4 O), Sn at 2.45 Å (6 O)", "Bader_charge_e": 0.62}]}, "end_over_the_start_eV": {"r²SCAN": 0.57, "HSE06": 0.59, "DD-PBE0": 0.59, "HISS": 0.58, "HSE06, relaxed": 0.59}, "barrier_eV": {"r²SCAN": 0.72, "HSE06": 0.71, "DD-PBE0": 0.71, "HISS": 0.63, "HSE06, relaxed": 0.71}, "barrier's_range_across_methods": {"eV": 0.09, "percent_of_their_mean": 13}, "zero-point_change_eV": 0.0, "other_saddles_that_slow_it": [{"over_r²SCAN's_highest_eV": {"r²SCAN": -0.21, "HSE06": -0.19, "DD-PBE0": -0.18, "HISS": -0.09}, "imaginary_wavenumber_cm⁻¹": 416, "zero-point_change_eV": -0.1, "prefactor_THz": {"100 °C": 110.0, "250 °C": 52.0, "400 °C": 33.0}}], "rates": {"100 °C": {"prefactor_THz": 34.0, "log10_of_the_rate_per_second": {"r²SCAN": 3.8, "HSE06": 3.9, "DD-PBE0": 4.0, "HISS": 5.0, "HSE06, relaxed": 4.0}, "range_in_decades": 1.2, "H's_rate_over_D's": 1.2}, "250 °C": {"prefactor_THz": 39.0, "log10_of_the_rate_per_second": {"r²SCAN": 6.6, "HSE06": 6.7, "DD-PBE0": 6.8, "HISS": 7.5, "HSE06, relaxed": 6.8}, "range_in_decades": 0.8, "H's_rate_over_D's": 1.1}, "400 °C": {"prefactor_THz": 43.0, "log10_of_the_rate_per_second": {"r²SCAN": 8.2, "HSE06": 8.3, "DD-PBE0": 8.3, "HISS": 8.8, "HSE06, relaxed": 8.3}, "range_in_decades": 0.6, "H's_rate_over_D's": 1.1}}, "notes": ["In HISS there is little or no barrier back, so the end wouldn't last.", "Its rates, and H's over D's (in r²SCAN), count the other saddle given too, while the barrier and the prefactor beside them are those of r²SCAN's highest alone. A height over it is from single points at both saddles, as the search left them, with spin tested only at a narrow gap. Relaxed HSE06 takes HSE06's."]}, {"hop": "the proton moves to another O", "saddles_on_the_way": 2, "H_moves_Å": [2.25], "film's_change": {"furthest_move": "Zn by 1.49 Å", "move_over_0.5_Å": "1 Zn and 2 O", "bonds_broken": "1 Sn–O and 1 Zn–O", "bonds_made": "2 Zn–O"}, "saddle": {"its_unstable_mode_moves_most": "H", "hydrogen": [{"nearest_O_Å": 1.132, "next_O_Å": 1.3, "between_those_O_Å": 2.36, "nearest_O's_metals": "Sn at 2.03 Å (6 O), Sn at 2.12 Å (6 O)", "Bader_charge_e": 0.61}], "atoms_within_3.5_Å_of_the_moving_H_xyz": "H 0.00 0.00 0.00; O -0.81 -0.39 0.70; O 0.57 0.05 -1.17; Sn -0.91 -1.88 -0.79; Sn -1.87 1.32 1.01; Zn 2.33 0.74 -0.61; O -1.02 2.35 -0.47; Sn -0.74 1.22 -2.24; O 0.25 -2.78 0.58; O -1.75 -0.71 -2.20; Zn 0.55 -1.91 2.28; O 0.92 -0.25 3.03; O -0.47 2.02 2.41", "imaginary_wavenumber_cm⁻¹": 534}, "end": {"hydrogen_is": "a hydroxyl", "hydrogen": [{"nearest_O_Å": 0.977, "next_O_Å": 1.93, "between_those_O_Å": 2.68, "nearest_O's_metals": "Zn at 2.03 Å (4 O), Sn at 2.17 Å (6 O), Sn at 2.54 Å (6 O)", "Bader_charge_e": 0.59}]}, "end_over_the_start_eV": {"r²SCAN": 0.81, "HSE06": 0.82, "DD-PBE0": 0.82, "HISS": 0.81, "HSE06, relaxed": 0.79}, "barrier_eV": {"r²SCAN": 1.1, "HSE06": 1.11, "DD-PBE0": 1.11, "HISS": 1.12, "HSE06, relaxed": 1.1}, "barrier's_range_across_methods": {"eV": 0.03, "percent_of_their_mean": 2}, "zero-point_change_eV": -0.08, "rates": {"100 °C": {"prefactor_THz": 330.0, "log10_of_the_rate_per_second": {"r²SCAN": -0.4, "HSE06": -0.4, "DD-PBE0": -0.5, "HISS": -0.7, "HSE06, relaxed": -0.3}, "range_in_decades": 0.4, "H's_rate_over_D's": 3.0}, "250 °C": {"prefactor_THz": 160.0, "log10_of_the_rate_per_second": {"r²SCAN": 3.6, "HSE06": 3.6, "DD-PBE0": 3.5, "HISS": 3.4, "HSE06, relaxed": 3.6}, "range_in_decades": 0.3, "H's_rate_over_D's": 2.2}, "400 °C": {"prefactor_THz": 110.0, "log10_of_the_rate_per_second": {"r²SCAN": 5.8, "HSE06": 5.8, "DD-PBE0": 5.7, "HISS": 5.6, "HSE06, relaxed": 5.8}, "range_in_decades": 0.2, "H's_rate_over_D's": 1.9}}}]}, {"charge": "−1", "start": {"hydrogen_is": "H on metal", "hydrogen": [{"nearest_O_Å": 2.429, "its_metals": "Zn at 1.62 Å (4 O), Zn at 1.77 Å (4 O)", "Bader_charge_e": -0.43}]}, "search": "22 relaxations at neighbouring places, 15 NEBs and 22 saddles", "ionising": "It can give electrons to the conduction band, as it becomes a hydroxyl. In r²SCAN the lowest such way found has its top 0.86 eV over the start. That is only an upper bound, and has no rate, since the band lies well over its true edge at this k-point.", "hops": [{"hop": "H moves among the metals", "saddles_on_the_way": 2, "H_moves_Å": [2.91], "film's_change": {"furthest_move": "O by 1.21 Å", "move_over_0.5_Å": "6 O, 4 Zn and 1 Sn", "bonds_broken": "3 Sn–O and 3 Zn–O", "bonds_made": "1 Sn–O and 5 Zn–O"}, "saddle": {"its_unstable_mode_moves_most": "H", "hydrogen": [{"nearest_O_Å": 2.173, "its_metals": "Zn at 1.72 Å (3 O), Zn at 1.84 Å (4 O), Sn at 2.18 Å (5 O)", "Bader_charge_e": -0.45}], "atoms_within_3.5_Å_of_the_moving_H_xyz": "H 0.00 0.00 0.00; Zn -1.57 -0.65 -0.27; Zn 1.35 -0.73 -1.03; O -1.50 0.17 1.56; Sn 0.83 1.71 1.07; O 2.23 0.62 -0.01; O -0.02 0.34 -2.31; Zn 0.15 -0.99 2.34; O -0.10 -2.46 0.97; O 0.49 2.76 -0.68; O 1.24 0.57 2.61; O -2.54 0.54 -1.43; Sn -0.97 2.05 -2.06; O 1.13 -1.91 -2.56; O 2.75 -2.01 -0.11", "imaginary_wavenumber_cm⁻¹": 158}, "end": {"hydrogen_is": "H on metal", "hydrogen": [{"nearest_O_Å": 2.102, "its_metals": "Sn at 1.77 Å (5 O), Zn at 2.05 Å (4 O), Sn at 2.25 Å (6 O)", "Bader_charge_e": -0.42}]}, "end_over_the_start_eV": {"r²SCAN": 0.53, "HSE06": 0.44, "DD-PBE0": 0.45, "HISS": 0.48, "HSE06, relaxed": 0.44}, "barrier_eV": {"r²SCAN": 0.86, "HSE06": 0.8, "DD-PBE0": 0.81, "HISS": 0.86, "HSE06, relaxed": 0.8}, "barrier's_range_across_methods": {"eV": 0.06, "percent_of_their_mean": 8}, "zero-point_change_eV": -0.02, "rates": {"100 °C": {"prefactor_THz": 9.7, "log10_of_the_rate_per_second": {"r²SCAN": 1.4, "HSE06": 2.1, "DD-PBE0": 2.1, "HISS": 1.4, "HSE06, relaxed": 2.2}, "range_in_decades": 0.8, "H's_rate_over_D's": 1.3}, "250 °C": {"prefactor_THz": 8.8, "log10_of_the_rate_per_second": {"r²SCAN": 4.7, "HSE06": 5.2, "DD-PBE0": 5.2, "HISS": 4.6, "HSE06, relaxed": 5.2}, "range_in_decades": 0.6, "H's_rate_over_D's": 1.2}, "400 °C": {"prefactor_THz": 8.3, "log10_of_the_rate_per_second": {"r²SCAN": 6.5, "HSE06": 6.9, "DD-PBE0": 6.9, "HISS": 6.5, "HSE06, relaxed": 6.9}, "range_in_decades": 0.5, "H's_rate_over_D's": 1.2}}}, {"hop": "H moves among the metals", "saddles_on_the_way": 3, "H_moves_Å": [3.65], "film's_change": {"furthest_move": "O by 1.02 Å", "move_over_0.5_Å": "6 O and 4 Zn", "bonds_broken": "1 Sn–O and 6 Zn–O", "bonds_made": "1 Sn–O and 5 Zn–O"}, "saddle": {"its_unstable_mode_moves_most": "H", "hydrogen": [{"nearest_O_Å": 2.283, "its_metals": "Zn at 1.68 Å (4 O), Sn at 2.15 Å (6 O), Sn at 2.32 Å (5 O)", "Bader_charge_e": -0.45}], "atoms_within_3.5_Å_of_the_moving_H_xyz": "H 0.00 0.00 0.00; Zn 0.14 -0.07 -1.67; Sn 0.28 -2.04 0.63; O 1.10 1.47 1.36; Sn -0.86 1.13 1.83; O -0.75 -1.83 -1.23; O -0.43 -0.80 2.18; O 2.23 -1.38 0.35; O -0.70 1.61 -2.04; Zn 2.51 0.00 1.91; O 1.77 1.04 -2.46; O -1.65 2.83 0.87; O -2.89 0.75 1.75", "imaginary_wavenumber_cm⁻¹": 240}, "end": {"hydrogen_is": "H on metal", "hydrogen": [{"nearest_O_Å": 2.343, "its_metals": "Sn at 1.73 Å (5 O)", "Bader_charge_e": -0.38}]}, "end_over_the_start_eV": {"r²SCAN": 0.36, "HSE06": 0.36, "DD-PBE0": 0.36, "HISS": 0.37, "HSE06, relaxed": 0.36}, "barrier_eV": {"r²SCAN": 1.09, "HSE06": 1.11, "DD-PBE0": 1.12, "HISS": 1.24, "HSE06, relaxed": 1.11}, "barrier's_range_across_methods": {"eV": 0.16, "percent_of_their_mean": 14}, "zero-point_change_eV": -0.08, "rates": {"100 °C": {"prefactor_THz": 93.0, "log10_of_the_rate_per_second": {"r²SCAN": -0.7, "HSE06": -1.0, "DD-PBE0": -1.1, "HISS": -2.8, "HSE06, relaxed": -1.0}, "range_in_decades": 2.1, "H's_rate_over_D's": 1.4}, "250 °C": {"prefactor_THz": 64.0, "log10_of_the_rate_per_second": {"r²SCAN": 3.4, "HSE06": 3.1, "DD-PBE0": 3.0, "HISS": 1.9, "HSE06, relaxed": 3.1}, "range_in_decades": 1.5, "H's_rate_over_D's": 1.3}, "400 °C": {"prefactor_THz": 54.0, "log10_of_the_rate_per_second": {"r²SCAN": 5.6, "HSE06": 5.5, "DD-PBE0": 5.4, "HISS": 4.4, "HSE06, relaxed": 5.4}, "range_in_decades": 1.2, "H's_rate_over_D's": 1.3}}}]}], "note_on_the_runs": "A run of rough relaxations has up to four, with the time of all and the steps of the longest.", "run_times": ["rough r²SCAN relaxations of a search, in our DFT code, 10 runs (156 atoms): 129 to 1,510 s each on 4 vCPUs (AMD EPYC, Intel Xeon).", "rough r²SCAN bands, with their saddles and descents, in our DFT code, 40 runs (156 atoms): 206 to 8,212 s each on 4 vCPUs (AMD EPYC, Intel Xeon).", "r²SCAN saddle search and single point, in our DFT code, 6 runs (156 atoms): 192 to 1,180 s each on 8 vCPUs (AMD EPYC, Intel Xeon).", "single points in HSE06, DD-PBE0, HISS, with the search for lower states, in our DFT code, 10 runs (156 atoms): 37 to 94 s each on one H100.", "HSE06 saddle search and single point, in our DFT code, 5 runs (156 atoms): 24 to 40 s each on one H100.", "r²SCAN relaxation and single point, in our DFT code, 5 runs (156 atoms): 163 to 331 s each on 8 vCPUs (AMD EPYC, Intel Xeon).", "HSE06 relaxation and single point, in our DFT code, 5 runs (156 atoms): 20 to 27 s each on one H100.", "the whole cell's rough r²SCAN force constants, by finite differences, in our DFT code, 10 runs (156 atoms): 142 to 241 s each on one H100.", "single points in r²SCAN, HSE06, DD-PBE0, HISS, with the search for lower states, in our DFT code, 5 runs (156 atoms): 38 to 62 s each on one H100."]}